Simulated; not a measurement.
{"formula": "NbS3", "space_group": "P2_1/c", "property": "point defect", "of": {"defect": "N on S's site", "site": ["S", "4e", 0.1328, 0.0729, 0.9184]}, "method": {"name": "r²SCAN+rVV10 supercell at one k-point, searched from several starting structures in PBEsol, corrected for its size, and set against HSE06's band edges", "program": "VASP 6.6.1, with our DFT code for the band edges and the permittivity, and pydefect 0.10.1 for the correction", "known_error": "Twenty-four acceptors' levels were 0.26 eV from measured ones on average, and mostly too deep; formation energies were 0.5 eV off for Schottky and Frenkel pairs, nearly all in halides, and a like calculation of neutral oxygen vacancies was 0.8 eV off."}, "notes": ["N₂ is taken as no richer than at 1000 K and 1 bar, and all else is at 0 K."], "caution": "Some of these results are doubtful; see the notes after them.", "values": {"host_band_gap_eV": 1.1, "stable_charges": [1, 0, -1], "transition_levels": [{"charges": "+1/0", "above_valence_band_eV": 0.47, "below_conduction_band_eV": 0.63}, {"charges": "0/-1", "above_valence_band_eV": 0.93, "below_conduction_band_eV": 0.17}], "formation_energy_with_fermi_level_at_valence_band_top_eV": {"+1": 1.46, "0": 1.93, "-1": 2.85}, "formation_energy_with_fermi_level_in_mid_gap_eV": 1.93, "growth_for_these_energies": {"favours_the_defect": "most", "chemical_potentials_from_elements_at_0_K_eV": {"N": -1.03, "S": -0.13}, "in_equilibrium_with": ["N₂ gas at 1000 K and 1 bar", "solid NbS₂ from the Materials Project"]}, "unpaired_electrons": {"+1": 0, "0": 1, "-1": 0}, "capture_of_a_carrier": {"charge_before": -1, "captures": "hole", "zero_phonon_line_eV": 0.93, "relaxation_energy_eV": 0.33, "mean_phonon_energy_meV": 34, "huang_rhys_factor": 9.8, "classical_barrier_to_nonradiative_capture_eV": 0.26, "emission_peak_if_radiative_eV": 0.59, "emission_width_at_300_K_eV": 0.33}}, "structure": {"cell": {"a": 6.755, "b": 4.995, "c": 18.222, "beta": 90.07}, "sites": [["Nb", "4e", 0.0973, 0.1346, 0.1723], ["Nb", "4e", 0.3508, 0.6351, 0.3231], ["S", "4e", 0.1144, 0.6348, 0.2184], ["S", "4e", 0.1328, 0.0729, 0.9184], ["S", "4e", 0.1324, 0.6701, 0.9219], ["S", "4e", 0.3661, 0.135, 0.272], ["S", "4e", 0.3763, 0.1646, 0.5928], ["S", "4e", 0.3772, 0.5673, 0.5937]], "relaxed_in": "r²SCAN+rVV10", "starting_structure": "a calculated one from the Open Quantum Materials Database"}, "ground_state": {"method": "r²SCAN+rVV10", "program": "our DFT code", "energy_above_hull_meV_per_atom": 21, "magnetic_order": "none"}, "notes_on_the_results": {"notes": ["Charges from +1 to −1 were calculated, in a supercell of 128 atoms whose images lie 12.1 Å apart. There, at one mean-value k-point, away from Γ, VASP relaxed eleven defect structures with PBEsol, and then, with r²SCAN+rVV10, the best at each charge that the defect held. A relaxation stops, often at its first step in the second functional, once it is predicted to gain under 4 meV more in the first or 8 meV in the second, and that gain is counted. One that runs out of steps may have up to 50 meV left. The size correction (after Kumagai and Oba) uses a static permittivity of 6.5 to 13.2 by axis. Of three sites it is on the one that is lowest at a charge of −1, by 0.30 and 0.68 eV in PBEsol. Its other charges were started only there, and on another site its levels may differ. Of the six sites that S has, only three were calculated.", "Aligned by the mean electrostatic potential, HSE06's valence-band top lies 0.36 eV below r²SCAN+rVV10's, and its conduction-band bottom 0.28 eV above r²SCAN+rVV10's, whose gap is 0.46 eV with the supercell's settings. Unless it is said below, a deep level stays put while those edges move, so its depth changes by that edge's shift.", "At a charge of −1, it has 1 S at 1.69 Å, where S had 1 S at 2.01 Å, and lies 0.5 Å off the site. At a charge of 0, with one unpaired electron and 80% of the atoms' spin on two Nb, it has 1 S at 1.71 Å, where S had 1 S at 2.01 Å, and lies 0.6 Å off the site. At a charge of +1, it has 1 S at 1.72 Å, where S had 1 S at 2.01 Å, and lies 0.7 Å off the site.", "At a charge of −1 the defect can capture a hole from the valence-band top, which frees 0.93 eV. The atoms then move, by 2.0 amu^½ Å in mass-weighted distance, and give 0.33 eV to phonons, so the emission peaks at 0.59 eV. By the forces that set off that motion, the phonons' mean energy is 34 meV, and so the Huang–Rhys factor is 9.8. That makes the band 0.25 eV wide at half its height in the cold, and 0.33 eV at 300 K. The two states' parabolas cross 0.26 eV up, which is the classical barrier to capture without light. Any error in HSE06's gap passes into these energies. Stiff modes rule the phonons' mean energy, so the Huang–Rhys factor is a lower bound. In our tests in GaN, this method's emission peaks were 0.15 to 0.9 eV too low.", "The level (0/−1) lies inside r²SCAN's own conduction band, and would leave the gap if it moved with that edge to HSE06's. Only the nearest neighbours are listed, so longer bonds may be left out.", "The remaining notes are on the crystal's structure and ground state.", "The crystal lies 21 meV per atom above another structure of this formula, one from the Materials Project in space group P2_1/m.", "In r²SCAN+rVV10, a gap as narrow as this crystal's is often half the real one, or less."]}, "run_times": {"this_property": ["Our DFT code, r²SCAN single point (32 atoms, 16 k-points): 17 s on 4 vCPUs (AMD EPYC).", "Our DFT code, r²SCAN single point (32 atoms, 60 k-points): 17 s on 16 vCPUs (AMD EPYC).", "Our DFT code, r²SCAN single point with band energies, 3 runs (32 atoms, 40 k-points): from 16 s (bands at 9 k-points) to 35 s (bands at 97 k-points) on 16 vCPUs (AMD EPYC), summing to 74 s.", "Our DFT code, HSE06 single point with band energies (32 atoms, 24 k-points, bands at 2 k-points): 5.5 min on 32 vCPUs (AMD EPYC).", "Our DFT code, r²SCAN single point with band energies (32 atoms, 36 k-points, bands at 4 k-points): 10 s on 16 vCPUs (AMD EPYC).", "Our DFT code, r²SCAN DFPT Γ-point phonons, permittivity and Born charges with their ground state (32 atoms, 60 k-points, further k-points of its own for the field's response): 9.7 min on 16 vCPUs (AMD EPYC).", "pydefect, finite-size charge corrections, 11 runs: 2 to 4 s each on 4 vCPUs, summing to 29 s.", "Its runs, timed or not, include those on the perfect crystal, and any on an element, but not those behind its hull of competing phases."]}}